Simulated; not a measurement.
{"formula": "V(C4O4)F·2H2O", "space_group": "P2_1/c", "property": "Bader charges", "method": {"name": "r²SCAN+U+rVV10 (U = 1 eV on V), with Bader's analysis of the density", "program": "our DFT code", "known_error": "In our tests on over 100 crystals, our DFT code's and VASP's mean charges of an element differed by 0.01 e in the median, and by about 0.3 e at most, in perchlorates, where our DFT code's match a calculation with all the electrons."}, "notes": ["Sites are numbered by element in the order of the structure's list, and are given only where an element's atoms differ by 0.05 e or more.", "A Bader charge is not an oxidation state: in a salt it's usually smaller, and in an alloy it also counts how the atoms share the space.", "Our own script averages the atoms' charges, and gives any maximum of the density on a bond between two like atoms of a non-metal or metalloid to those atoms.", "The remaining notes are on the crystal's structure and ground state.", "In our tests on oxides, the gap in r²SCAN with a U missed measured ones by 0.5 eV on average, and was about as often too wide as too narrow.", "r²SCAN+U+rVV10 can choose the wrong magnetic order, or give one to a crystal that really has none."], "values": {"mean_charges_e": {"V": 2.1, "H": 0.66, "C": 0.87, "O": -1.25, "F": -0.74}, "charges_of_unlike_sites_e": {"C1": 0.85, "C2": 0.9}, "mean_basin_volumes_Å3": {"V": 7.8, "H": 1.7, "C": 7.7, "O": 16.6, "F": 14.1}}, "structure": {"cell": {"a": 3.851, "b": 10.962, "c": 7.758, "beta": 103.7}, "sites": [["V", "2a", 0, 0, 0], ["H", "4e", 0.1341, 0.2326, 0.9864], ["H", "4e", 0.2139, 0.7016, 0.6849], ["C", "4e", 0.3269, 0.028, 0.3845], ["C", "4e", 0.4718, 0.0842, 0.5573], ["O", "4e", 0.0338, 0.6704, 0.5822], ["O", "4e", 0.1121, 0.067, 0.248], ["O", "4e", 0.434, 0.1862, 0.6223], ["F", "2b", 0.5, 0, 0]], "relaxed_in": "r²SCAN+U+rVV10 (U = 1 eV on V)", "starting_structure": "a measured one from the Crystallography Open Database"}, "ground_state": {"method": "r²SCAN+U+rVV10", "program": "our DFT code", "energy_above_hull_meV_per_atom": 180, "magnetic_order": "antiferromagnetic"}, "run_times": {"this_property": ["Our DFT code, r²SCAN+U+rVV10 single point with Bader charges (64 atoms, 64 k-points, spin-polarised): 2.2 min on 16 vCPUs (AMD EPYC)."]}}